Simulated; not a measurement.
{"formula": "C11H13BrN2O2S2", "space_group": "P-1", "property": "Bader charges", "method": {"name": "r²SCAN+rVV10, with Bader's analysis of the density", "program": "our DFT code", "known_error": "In our tests on over 100 crystals, our DFT code's and VASP's mean charges of an element differed by 0.01 e in the median, and by about 0.3 e at most, in perchlorates, where our DFT code's match a calculation with all the electrons."}, "notes": ["Sites are numbered by element in the order of the structure's list, and are given only where an element's atoms differ by 0.05 e or more.", "A Bader charge is not an oxidation state: in a salt it's usually smaller, and in an alloy it also counts how the atoms share the space.", "Our own script averages the atoms' charges, and gives any maximum of the density on a bond between two like atoms of a non-metal or metalloid to those atoms.", "The remaining notes are on the crystal's structure and ground state.", "In a crystal of molecules, the gap in r²SCAN+rVV10 was typically 35 to 45% narrower than by G₀W₀ in our tests."], "values": {"mean_charges_e": {"C": 0.23, "H": 0.1, "O": -1.15, "N": -0.83, "S": 0.1, "Br": -0.08}, "charges_of_unlike_sites_e": {"C1": 0.44, "C2": 0.08, "C3": -0.15, "C4": 0.03, "C5": 0.57, "C6": -0.1, "C7": 0.56, "C8": 0.65, "C9": 0.43, "C10": 0.05, "C11": -0.01, "H1": 0.07, "H2": 0.07, "H3": 0.07, "H4": 0.05, "H5": 0.08, "H6": 0.04, "H7": 0.47, "H8": 0.05, "H9": 0.08, "H10": 0.08, "H11": 0.09, "H12": 0.04, "H13": 0.09, "N1": -0.88, "N2": -0.78, "S1": 0.19, "S2": 0.02}, "mean_basin_volumes_Å3": {"C": 9.6, "H": 6.0, "O": 13.8, "N": 13.2, "S": 27.7, "Br": 34.2}}, "structure": {"cell": {"a": 5.189, "b": 11.38, "c": 12.393, "alpha": 103.88, "beta": 101.03, "gamma": 103.59}, "sites": [["C", "2i", 0.0045, 0.261, 0.0698], ["C", "2i", 0.0318, 0.7235, 0.5313], ["C", "2i", 0.1351, 0.0784, 0.3633], ["C", "2i", 0.2193, 0.3399, 0.8995], ["C", "2i", 0.239, 0.229, 0.9239], ["C", "2i", 0.3309, 0.3743, 0.8142], ["C", "2i", 0.3703, 0.1511, 0.8607], ["C", "2i", 0.4119, 0.6598, 0.3338], ["C", "2i", 0.465, 0.0284, 0.1596], ["C", "2i", 0.4632, 0.3003, 0.751], ["C", "2i", 0.4789, 0.1872, 0.7763], ["H", "2i", 0.0575, 0.7892, 0.8707], ["H", "2i", 0.0603, 0.0963, 0.2824], ["H", "2i", 0.1086, -0.0224, 0.3497], ["H", "2i", 0.1422, 0.3554, 0.1184], ["H", "2i", 0.1194, 0.4, 0.9466], ["H", "2i", 0.1756, 0.7316, 0.9873], ["H", "2i", 0.1578, 0.5749, 0.4555], ["H", "2i", 0.2532, 0.9712, 0.1444], ["H", "2i", 0.3502, 0.1321, 0.4021], ["H", "2i", 0.4163, 0.5674, 0.3431], ["H", "2i", 0.4187, 0.8701, 0.2725], ["H", "2i", 0.4397, 0.9297, 0.7479], ["H", "2i", 0.4643, 0.1013, 0.117], ["O", "2i", 0.1438, 0.1876, 1.0056], ["O", "2i", 0.3811, 0.0466, 0.8927], ["N", "2i", 0.1675, 0.6682, 0.4626], ["N", "2i", 0.2927, 0.7271, 0.395], ["S", "2i", 0.067, 0.882, 0.5388], ["S", "2i", 0.151, 0.3565, 0.398], ["Br", "2i", 0.2868, 0.5263, 0.7847]], "relaxed_in": "r²SCAN+rVV10", "starting_structure": "a measured one from the Crystallography Open Database"}, "ground_state": {"method": "r²SCAN+rVV10", "program": "our DFT code", "energy_above_hull_meV_per_atom": 305, "magnetic_order": "none"}, "notes_on_the_results": {"notes": ["The remaining notes are on the crystal's structure and ground state.", "Its volume ends 6% smaller than in the measured structure from which it began. The calculation leaves out thermal and zero-point expansion."]}, "run_times": {"this_property": ["Our DFT code, r²SCAN+rVV10 single point with Bader charges (62 atoms, 80 k-points): 51 s on 16 vCPUs (AMD EPYC)."]}}